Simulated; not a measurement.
{"fragment": "SiI4", "formula": "SiI4", "face": "TiSi(210)", "about": "Part of a network of reactions for the thermal atomic layer deposition of TiSi on itself. The slab was cut from the crystal at rev-vdW-DF2's lattice (a = 6.520, b = 3.632, c = 4.994 Å), and is 8.2 Å thick, with its lowest 56% of atoms held and Si outermost. In rev-vdW-DF2 it had the lowest surface energy of 38 endings of 9 low-index faces that aren't polar, each in its smallest cell, at chemical potentials midway between those of the film's equilibria with its two neighbouring solids. In rev-vdW-DF2's tests of this slab with Cl, CO and an adatom, a finer k-mesh than the energies' moved an energy of adsorption by up to 0.005 eV (0.3%), a wider cell (where the site was the same) by 0.006 eV (0.4%), and more held layers by 0.03 eV (1.6%), where the percentages are of those energies' mean size.", "method": "Plane-wave PAW DFT. rev-vdW-DF2 made the structures and vibrations, from starts that learned potentials proposed, and r²SCAN+rVV10, optB88-vdW and RPBE are single points on those structures. optB88-vdW is close kin to rev-vdW-DF2, so their agreement shows little, and RPBE has no dispersion, so it binds large fragments too weakly. A star marks what is adsorbed. Each fragment is alone in its cell on a clean face, where a film that grows is crowded and rough. Energies are electronic, with no zero-point energy unless they say so. The slab is Ti32Si32, with its lowest 36 atoms held, in a cell of 0.97 nm² by 25 Å, with a dipole correction. Its k-mesh is 2×2 shifted for structures and 3×3 shifted for energies, which are extrapolated from a Gaussian smearing of 0.2 eV. Each energy had a search for lower electronic states. rev-vdW-DF2's also tested for a magnet, and the other methods have spin only where it found one. Free molecules and solids were relaxed in rev-vdW-DF2 too, in cells and meshes of their own, and each method has one cutoff for them and the slab. Atoms count as bonded within 1.22 times the sum of their covalent radii plus 0.1 Å, and hollows of different stacking aren't told apart. Wavenumbers are with the slab held still, so by the reduced mass the stretch of a bond to one of its atoms is too low, by up to about half where that atom is much the lighter.", "search": "The learned potential PET-MAD relaxed 112 starts, which were made by bringing the free molecule down onto the face, and as that could put its centre on the slab, 72 more that were docked. It then tried 96 changes to the lowest. Another learned potential relaxed 144 more starts. DFT relaxed 4 of the proposed structures.", "known_errors": ["Against 9 binding energies of H, O and small molecules on Ru, Rh and Ir, derived from measurements, the mean absolute error was 0.33 eV (29% of the mean size) in rev-vdW-DF2, 0.49 (43%) in r²SCAN+rVV10, 0.33 (29%) in optB88-vdW and 0.29 (25%) in RPBE. In rev-vdW-DF2, all of them were too strong. RPBE's error is mostly that of NH₃ and two alkanes, which it binds too weakly or not at all. In rev-vdW-DF2, 7 differences between them of over 0.2 eV (0.61 on average) were 25% off, and 100% had the right sign. So rev-vdW-DF2 missed our pass mark (0.2 eV and 25%, with differences under 50% off and 85% right in sign). Trends between faces are barely tested. No measured case had a halogen, a precursor or a large ligand, or was on Mo or a compound.", "A random 75 early fragments were searched again, about three times as hard and from another seed. In rev-vdW-DF2 that found a state over 0.1 eV lower (3% of a mean formation energy) in 6 of them, by at most 0.8 eV. The larger ones among them had had about 50 to 65 starts on PET-MAD, where later ones have 112."], "first_starts_that_became_something_else_on_PET-MAD": {"SiI3* + I*": 47, "SiI2* + 2 I*": 27, "SiI* + 3 I*": 1}, "adsorption_energy_eV": {"reaction": "SiI4(g) → SiI4*", "rev-vdW-DF2": -2.93, "r²SCAN+rVV10": -2.64, "optB88-vdW": -2.97, "RPBE": -0.8, "range": "2.17 eV, 93% of their mean size (0.33 eV without RPBE)", "signs": "agree"}, "formation_energy_eV": {"reaction": "4 HI(g) + SiH4(g) → SiI4* + 4 H2(g)", "rev-vdW-DF2": -5.59, "r²SCAN+rVV10": -5.39, "optB88-vdW": -5.71, "RPBE": -3.12, "range": "2.59 eV, 52% of their mean size (0.32 eV without RPBE)", "signs": "agree"}, "desorption": {"about": "Whole, by detailed balance with an ideal gas, assuming that every collision sticks with no barrier, on 15 sites a nm². It may react sooner. The adsorbate's atoms vibrate harmonically on a rigid slab, with imaginary modes and those under 50 cm⁻¹ raised to that, which understates the entropy of what is loosely bound.", "°C": [200, 300, 400], "rev-vdW-DF2_zero_point_change_on_adsorbing_eV": -0.02, "free_energy_of_adsorption_at_10_Pa_eV": {"rev-vdW-DF2": [-1.67, -1.42, -1.17], "r²SCAN+rVV10": [-1.38, -1.13, -0.88], "optB88-vdW": [-1.71, -1.46, -1.21], "RPBE": [0.46, 0.71, 0.95]}, "log10_rate_constant_per_s": {"rev-vdW-DF2": [-14.2, -9.0, -5.3], "r²SCAN+rVV10": [-11.1, -6.4, -3.1], "optB88-vdW": [-14.7, -9.3, -5.6], "RPBE": [8.4, 9.7, 10.6], "range": [23.1, 19.0, 16.2], "range_without_RPBE": [3.6, 2.9, 2.5]}}, "in_rev-vdW-DF2": {"bonded": "I to 1 Ti (×2); Si to 1 Si; I to 2 Ti; I to 1 Si and 2 Ti", "bonds_to_the_slab_Å": {"I1–Ti(s)": [2.8], "Si2–Si(s)": [2.42], "I3–Ti(s)": [2.98, 3.04], "I4–Ti(s)": [3.03, 3.07], "I4–Si(s)": [3.12], "I5–Ti(s)": [2.8]}, "own_bonds_Å": {"I1–Si2": 3.0, "Si2–I3": 3.01, "Si2–I4": 3.03, "Si2–I5": 2.75}, "bader_charge_e": -1.23, "bader_charges_e": {"I1": -0.44, "Si2": 0.5, "I3": -0.43, "I4": -0.45, "I5": -0.42}, "work_function_eV": {"clean": 4.59, "with_it": 4.78}, "d_band_centre_of_the_bonded_atoms_when_clean_eV": 1.04, "largest_move_of_a_slab_atom_Å": 0.23, "wavenumbers_cm-1": "26 32 39 47 53 62 75 78 80 83 90 93 129 177 254", "structure_Å": "I1 0.00 0.00 2.40; Si2 -0.44 -2.96 2.27; I3 -1.30 -5.83 2.00; I4 -3.40 -2.40 1.95; I5 2.21 -3.64 2.52; Ti(s) -0.37 0.94 -0.21; Si(s) -0.65 -3.47 -0.09; Ti(s) -0.14 -5.96 -0.75; Ti(s) -3.00 -4.57 -0.18; Si(s) -4.70 -2.73 -0.87; Ti(s) -2.43 -1.49 -0.78; Ti(s) 1.95 -3.47 -0.27"}, "doubts": ["Some of these results are doubtful; see the notes after them."], "notes_on_the_results": {"doubts": ["In DFT 3 of its 4 starts didn't stay whole, and the lowest of those became SiI3* + I*, so this minimum may be a high and short-lived one, whose energy is no guide to how strongly the face binds it."]}, "run_times": ["a search for a fragment's poses with the learned potential PET-MAD (69 atoms): 666 s on 16 vCPUs (AMD EPYC).", "relaxations with a learned potential, and not DFT (69 atoms): 19 s on one shared H100.", "rev-vdW-DF2 relaxation of a slab, 5 runs (64 to 69 atoms): 47 to 96 s each on 16 vCPUs (AMD EPYC, Intel Xeon).", "rev-vdW-DF2 single point on a slab, with a search for lower electronic states, 3 runs (64 to 69 atoms): 60 to 227 s each on 16 vCPUs (AMD EPYC, Intel Xeon).", "r²SCAN+rVV10 single point on a slab, with a search for lower electronic states, 2 runs (64 to 69 atoms): 154 to 346 s each on 16 vCPUs (Intel Xeon).", "optB88-vdW single point on a slab, with a search for lower electronic states, 2 runs (64 to 69 atoms): 39 to 72 s each on 16 vCPUs (AMD EPYC, Intel Xeon).", "RPBE single point on a slab, with a search for lower electronic states, 2 runs (64 to 69 atoms): 32 to 89 s each on 16 vCPUs (Intel Xeon).", "rev-vdW-DF2 force constants of an adsorbate by finite differences in the DFT code (69 atoms): 268 s on 16 vCPUs (AMD EPYC)."]}